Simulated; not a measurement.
{"formula": "CaPd6Ga12", "space_group": "R-3m", "property": "orbital make-up of the electronic states", "method": {"name": "r²SCAN, with Löwdin's projections of the states", "program": "our DFT code", "known_error": "In our tests on 61 crystals, our DFT code and VASP agreed within 0.05 eV on a centre and 1 point on a share nine times in ten, but another choice of orbitals often changes a share by 10 to 60% of itself, and typically moves a centre by 0.1 eV, or by 0.3 for an early metal's d and 0.7 for a metal's p."}, "notes": ["Our DFT code projects the states on free atoms' orbitals, made orthogonal by Löwdin's method, and our own script averages over energy, so counts and shares are approximate.", "A shell's centre is the mean energy of the middle 80% of its filled states, over all its element's atoms, and its marks are the means around their 10% and 90% points. Its count includes its share of the bonds, so a formally empty shell has one too.", "Energies are from the Fermi level, and states are counted down to −12 eV, or −17 for Ga 4s and Ga 4p. A shell may have gaps between its marks, so its centre is a mean and needn't be a level. Weight in a distant band can pull a mark far out, and the centre too.", "Densities of states are of both spins, and are converged to about 5%, except beside narrow peaks and in dips. Those at the Fermi level are averaged over about 0.1 eV, so beside a steep edge they take in its tail.", "The rest of the states lies in shells that aren't named, such as most elements' outer s, or in no orbital, as between the atoms. Most metals' empty p shells aren't projected on, so their neighbours' counts and shares take in part of that weight.", "The empty d shell of Ca is projected on for the shares, and not for the counts.", "The d shell of Ca is wide enough to take in part of the neighbours' states, so its weight at the Fermi level can be too high."], "values": {"filled_shells": {"Pd 4d": {"electrons_per_atom": 9.2, "centre_eV": -3.87, "lower_mark_eV": -5.6, "upper_mark_eV": -2.4}, "Ga 4s": {"electrons_per_atom": 1.1, "centre_eV": -6.61, "lower_mark_eV": -9.8, "upper_mark_eV": -1.6}, "Ga 4p": {"electrons_per_atom": 2.1, "centre_eV": -3.78, "lower_mark_eV": -8.4, "upper_mark_eV": -0.7}}, "states_at_the_fermi_level_per_eV_per_atom": 0.2, "mean_states_per_eV_per_atom_in_ranges_from_the_fermi_level": {"−1.5 to 0 eV": 0.33, "−0.3 to 0 eV": 0.25, "0 to 0.3 eV": 0.27, "0 to 1.5 eV": 0.28}, "shares_at_the_fermi_level_percent": {"Ga 4p": 55, "Ga 4s": 19, "Pd 4d": 18, "Ca 3d": 3, "the rest": 5}, "states_at_the_fermi_level_per_eV_per_atom_of_its_element": {"Ca 3d": 0.12, "Pd 4d": 0.11, "Ga 4s": 0.059, "Ga 4p": 0.17}}, "structure": {"cell": {"a": 11.259, "c": 8.846}, "sites": [["Ca", "3a", 0, 0, 0], ["Pd", "18h", 0.1419, 0.8581, 0.5693], ["Ga", "18g", 0.3893, 0, 0.5], ["Ga", "18h", 0.0838, 0.9162, 0.3109]], "relaxed_in": "r²SCAN", "starting_structure": "a calculated one from the Alexandria database"}, "ground_state": {"method": "r²SCAN", "program": "our DFT code", "energy_above_hull_meV_per_atom": 51, "magnetic_order": "none"}, "notes_on_the_results": {"notes": ["Within 1.5 eV of the Fermi level the density of states, per eV and atom and averaged over about 0.1 eV, is highest (0.42) at −0.35 eV. Within 1.5 eV of the Fermi level it is lowest (0.17) at −0.05 eV."]}, "run_times": {"this_property": ["Our DFT code, r²SCAN single point with density of states, 2 runs (19 atoms, 6×6×6 k-mesh, 10×10×10 k-mesh for the density of states): 65 to 79 s each on 16 vCPUs (Intel Xeon).", "Of these, the runs added for the analysis of the shells (methods run: r²SCAN) used 17 vCPU-minutes.", "Of these, the runs added for the analysis of the Fermi level (methods run: r²SCAN) used 21 vCPU-minutes.", "A calculation may also rest on runs that weren't added for it."]}}